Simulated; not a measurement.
{"property": "adsorption energy", "adsorbate": "SiH2Cl2", "adsorbate_name": "dichlorosilane", "adsorbate_formula": "H2Cl2Si", "surface": "bare β-Mo₂N(001)", "series": ["Adsorption of the chlorosilanes on bare β-Mo₂N(001), changing the number of Cl", "Adsorption of SiH2Cl2 on the bare (100) faces of cubic nitrides and carbides, changing the compound"], "definition": "The energy of the slab with one adsorbate, less those of the relaxed clean slab and the free adsorbate, so that a negative one means binding. It has no zero-point, thermal or spin–orbit term.", "method": "Plane-wave PAW DFT, with a dipole correction and Gaussian smearing of 0.2 eV, extrapolated to none. r²SCAN+rVV10 relaxed the slabs at a cutoff of 570 eV with a shifted 2×2 mesh, and their energies are single points with a Γ-centred 3×3 mesh. rev-vdW-DF2 and vdW-DF2 each relaxed the lowest structure and its references again, with no search of its own (so a looser form may be lower in it) and with the slab scaled to its own lattice, at 510 eV (570 for vdW-DF2). The free adsorbate is in a box, at Γ with 0.01 eV of smearing. The DFT code's cutoffs are the middle of a smooth edge, and its single points have its search for lower electronic states. The slab's runs have no spin, though r²SCAN+rVV10 would lower the clean one's free energy at this smearing by 0.04 eV by making it magnetic, which is probably an artefact.", "slab": "The slab was cut from the bulk crystal, with 4 atomic layers. The lowest 2 are held at the bulk's places. The best arrangements from annealing with the learned potential PET-MAD-S were at most 0.01 eV lower in DFT. Its cell has 64 Mo and 32 N, and one adsorbate on one side, which is 0.69 per nm².", "search": "The learned potential PET-MAD with D3 and another learned potential proposed poses from 208 starts and 48 further moves. DFT took a few steps in 12 trials, and went on to relax 4. The search was for the whole molecule, and didn't look for its reactions, whose products may lie much lower. Starts were put in contact, so a barrier may lie between the gas and a structure here.", "known_errors": "Against 5 measured energies of small molecules on RuO₂, IrO₂ and TiN, r²SCAN+rVV10 failed our check. It missed them by 0.47 eV on average (41% of their mean), mostly binding too strongly. The other methods' errors in the energies were 31% in rev-vdW-DF2, 17% in vdW-DF2 and 36% in RPBE. None of those adsorbates had Cl or Si. Against the RPA on its own structures, on Cu, Ru, Mo and TiN, r²SCAN+rVV10 bound molecules more strongly by 0.42 eV on average (44%, in 38 cases), and atoms and radicals by 0.45 eV (12%, in 17). rev-vdW-DF2 did so by 21% and 13%. In 70 random cases, two searches that were at least as thorough as this one differed by over 0.05 eV in five (by up to 1.2 eV, or about 50%), and in a sixth only one of them found a minimum with the molecule whole. So a lower structure is missed in a few per cent or more. In 25 cases, 1.3 to 2 times the area moved the energy by 0.02 eV on average (1%), and 0.19 at most. On ten metallic faces two more held layers moved CO's and O's energies by 0.06 eV on average (2%), and by 0.13 at most.", "notes": ["The energies here count from a higher, metastable form."], "doubts": ["Some of these results are doubtful; see the notes after them."], "adsorption_energy_eV": {"r²SCAN+rVV10": -1.7, "rev-vdW-DF2": null, "vdW-DF2": -1.5}, "why_null": {"rev-vdW-DF2": "It didn't keep this form in that functional. It is split into Cl2Si (bonded to the surface's Mo and N) and 2 × H (bonded to the surface's Mo). Within the adsorbate 2 Si–H bonds opened."}, "agreement": "The 2 functionals agree on the sign. They span 0.20 eV, or 12% of r²SCAN+rVV10's value.", "lower_product_from_another_start": {"about": "So in r²SCAN+rVV10 the whole adsorbate is at best metastable. The barrier to this wasn't calculated and may be high, and other products may lie lower.", "binding": "It is split into SiH (bonded to the surface's Mo), H (bonded to the surface's Mo) and 2 × Cl (bonded to the surface's Mo). Within the adsorbate 1 Si–H and 2 Si–Cl bonds opened.", "energy_from_the_same_zero_eV": {"r²SCAN+rVV10": -4.44, "rev-vdW-DF2": -4.03, "vdW-DF2": -3.14}}, "log10_of_the_desorption_rate_per_s": {"about": "Only an estimate, which takes the binding energy for the barrier. Its prefactor of 1e16 per second is assumed, and could be off by two or three powers of ten. Each 0.1 eV of error in the energy is about another, and r²SCAN+rVV10 mostly binds too strongly, so the true rate is probably higher, and may lie outside the range. A reaction may come first.", "150 °C": {"r²SCAN+rVV10": -4, "range_over_the_functionals": [-4, -2]}, "300 °C": {"r²SCAN+rVV10": 1, "range_over_the_functionals": [1, 3]}}, "in_r²SCAN+rVV10": {"geometry": {"about": "A bond here is a distance within 0.4 Å of the sum of two covalent radii, or 0.3 Å with H.", "binding": "Its Si is bonded to 1 N of the surface; 2 of its Cl are each bonded to 1 Mo of the surface; 2 of its H are each bonded to 1 Mo of the surface.", "bonds_to_the_surface": {"adsorbate Si (which had bonds to 2 Cl and 2 H) to surface N (which had bonds to 5 Mo)": {"ang": [1.73], "bond_index_ICOBI": [0.73]}, "adsorbate Cl (which had bonds to 1 Si) to surface Mo (which had 3 N among its neighbours)": {"ang": [2.7, 2.7], "bond_index_ICOBI": [0.24, 0.23]}, "adsorbate H (which had bonds to 1 Si) to surface Mo (which had 2 N among its neighbours)": {"ang": [2.04, 2.05], "bond_index_ICOBI": [0.18, 0.18]}}, "height_of_its_lowest_Si_over_the_outermost_Mo_and_N_ang": 1.71, "its_most_changed_bonds_free_and_adsorbed_ang": {"Si–H": [[1.473, 1.598], [1.473, 1.598]], "Si–Cl": [[2.04, 2.161], [2.04, 2.161]]}, "largest_move_in_the_slab_but_for_H_ang": {"Mo": 0.2}, "shortest_distance_to_its_periodic_images_ang": 9.52}, "parts_of_the_energy_eV": {"straining_the_slab": 0.31, "straining_the_adsorbate": 2.29, "joining_the_two_in_those_shapes": -4.3}, "rVV10's_term_within_the_whole_eV": -0.48, "bader_charges_e": {"net_on_the_adsorbate's_atoms": 0.08, "at_its_closest_bonds_before_and_after": {"adsorbate Si (which had bonds to 2 Cl and 2 H)": [2.91, 2.9], "surface N (which had bonds to 5 Mo)": [-1.52, -1.95], "adsorbate Cl (which had bonds to 1 Si)": [-0.78, -0.76], "surface Mo (which had 3 N among its neighbours)": [0.94, 0.92]}}, "dipole_of_the_free_adsorbate_debye": 1.12, "work_function_clean_and_covered_eV": [3.79, 3.75], "d_band_centre_of_the_clean_site_from_the_fermi_level_eV": {"Mo": -0.35}, "vibrations": {"about": "Harmonic and unscaled. The slab is fixed but for atoms bonded to the adsorbate (unless 6.5 or more times as heavy as their partner), so some modes are partly the slab's. The zero-point change is with all of it fixed. The adsorbed list has only modes with over 12% of their kinetic energy on the adsorbate, so it may lack the Si–N stretching against the surface, in which mostly the slab's lighter atom moves. Modes against the surface are rough, and those under 100 cm⁻¹ aren't listed.", "free_per_cm": [2277, 2264, 956, 874, 713, 596, 584, 522, 186], "adsorbed_per_cm": [1596, 1588, 1078, 1047, 880, 860, 845, 457, 374, 374, 294, 260, 202, 147, 100], "change_of_zero_point_energy_on_adsorption_eV": 0.01}, "other_relaxed_structures": [{"binding": "Its Si is bonded to 1 N of the surface; 2 of its Cl are each bonded to 1 Mo of the surface; 1 of its H is bonded to 1 Mo of the surface.", "closest_bonds": ["adsorbate Si (which had bonds to 2 Cl and 2 H) to surface N (which had bonds to 5 Mo), 1.74 Å", "adsorbate Cl (which had bonds to 1 Si) to surface Mo (which had 3 N among its neighbours), 2.53 Å"], "energy_from_the_same_zero_eV": -1.67}, {"binding": "Its Si is bonded to 1 N of the surface; 2 of its Cl are each bonded to 1 Mo of the surface.", "closest_bonds": ["adsorbate Si (which had bonds to 2 Cl and 2 H) to surface N (which had bonds to 5 Mo), 1.75 Å", "adsorbate Cl (which had bonds to 1 Si) to surface Mo (which had 2 N among its neighbours), 2.52 Å"], "energy_from_the_same_zero_eV": -1.66}], "structure": {"about": "In Å, from the slab's nearest atom, with z along the outward normal.", "cell_ang": [[12.014, 0.0, 0.0], [0.0, 12.014, 0.0], [0.0, 0.0, 27.0]], "adsorbate": ["Si 0.00 0.00 1.73", "H 1.13 -1.13 1.77", "H -1.13 1.13 1.77", "Cl 1.41 1.41 2.58", "Cl -1.41 -1.40 2.58"], "nearest_atoms_of_the_slab": ["N 0.00 0.00 0.00", "Mo 1.52 -1.52 -0.20", "Mo -1.52 1.52 -0.20", "Mo -1.64 -1.64 -0.10", "Mo 1.64 1.64 -0.10", "N 3.02 -3.02 0.18", "N -3.02 3.02 0.18", "N -3.09 -3.09 0.17", "N 3.09 3.09 0.17", "Mo 0.00 0.00 -2.09", "Mo -1.49 4.49 -0.13", "Mo 1.49 -4.49 -0.13", "Mo 4.49 -1.48 -0.13", "Mo -4.49 1.49 -0.13"]}}, "as_the_other_functionals_relaxed_it": {"vdW-DF2": {"lattice_longer_by_percent": 2.9, "binding": "Its Si is bonded to 1 N of the surface; 2 of its Cl are each bonded to 1 Mo of the surface. Within the slab 1 Mo–N bond opened.", "bond_from_its_Si_to_N_ang": 1.76}}, "orbital_levels_from_the_vacuum_eV": {"about": "An empty level within 1.2 eV of the vacuum is left out.", "r²SCAN+rVV10": {"free_adsorbate": {"highest_filled": -8.08}}}, "notes_on_the_results": {"doubts": ["In vdW-DF2 the adsorbate moved the slab otherwise than in r²SCAN+rVV10, by up to 0.9 Å."]}, "runs_below": "They are those on the slab with its adsorbate, and any that ran out of memory. The references' had like inputs, and are left out with their warnings. The first steps were stopped after six on purpose, which the DFT code can call a failure.", "run_times": ["relaxations with a learned potential, and not DFT (101 atoms): 25 s on one shared H100.", "search for poses with the learned potential PET-MAD-S 1.6.0 and D3 (101 atoms): 881 s on 16 vCPUs (AMD EPYC).", "r²SCAN+rVV10 first steps from several poses in the DFT code, 3 runs (101 atoms): 1,585 to 1,889 s each on 8 vCPUs (Intel Xeon).", "r²SCAN+rVV10 relaxation, 3 runs (101 atoms): 190 to 365 s each on 8 vCPUs (AMD EPYC, Intel Xeon).", "r²SCAN+rVV10 forces at displaced structures, for vibrations, in the DFT code (101 atoms): 11,956 s on 8 vCPUs (Intel Xeon).", "r²SCAN+rVV10 single point, 4 runs (101 atoms): 271 to 1,565 s each on 16 vCPUs (AMD EPYC, Intel Xeon).", "rev-vdW-DF2 relaxation, 2 runs (101 atoms): 201 to 1,468 s each on 8 vCPUs (AMD EPYC, Intel Xeon).", "rev-vdW-DF2 single point, 2 runs (101 atoms): 82 to 251 s each on 16 vCPUs (AMD EPYC, Intel Xeon).", "vdW-DF2 relaxation, 2 runs (101 atoms): 233 to 719 s each on 8 vCPUs (AMD EPYC).", "vdW-DF2 single point, 2 runs (101 atoms): 127 to 129 s each on 16 vCPUs (AMD EPYC)."]}